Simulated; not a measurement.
{"material": "Pm-3m LaPd₃(100) on I4/mmm TiAl₃(001)", "family": "joints between two conductors", "design": {"substrate": "TiAl3", "film": "LaPd3", "fit": 1}, "method": "One abrupt interface between two stoichiometric slabs in vacuum, at 0 K, with the film strained to the substrate. Indices are on the axes of each space group's standard setting. Each crystal was relaxed beforehand in r²SCAN+rVV10 in VASP. The learned potential PET-MAD ranked its faces and endings, and with D3 chose the arrangement, and but for magnetic metals and some other magnets set the film's thinning and inner displacements and each slab's far face, which DFT holds as they are. r²SCAN+rVV10 in our DFT code (PAW, 480 eV, dipole correction) relaxed up to 6 Å on each side of the interface, and the same atoms of each slab alone, for up to three pairs of endings. The values are those of the pair with the highest work of separation less the cost of its two cuts, which is the potential's less what the bare slabs gain in DFT.", "check_against_measurements": {"summary": "The works were compared with published values for 30 pairs. The 6 pairs of solid elements, whose values rest on estimated surface energies, were 0.27 J/m² off (root mean square), but the 24 of a metal on a carbide, nitride or boride, mostly measured as liquid drops and then raised by 28% (the median by which the solid metals' calculated surface energies exceed their liquids' measured surface tensions), were 1.3 J/m² too high on average, and their differences hardly beat predicting none (1.15 against 1.26 J/m²). The work functions of 41 faces, nearly all of elements, were 0.31 eV off, and 0.11 eV too low on average. Works between other compounds, and the distance, are unchecked. About a fifth of the library was added after this comparison: most of its magnets, ordered alloys and semimetals, every crystal of over 24 atoms, and those with Pr, Nd or a noble gas.", "properties": {"work of separation": {"bar": "missed, with an error in a change of 1.18 J/m², against a bar of 0.45 and 1.44 for predicting no change", "least_change_taken_as_resolved": "1.45 J/m²"}, "contact potential": {"bar": "missed, with an error in a change of 0.41 eV, against a bar of 0.30 and 0.82 for predicting no change", "least_change_taken_as_resolved": "0.45 eV"}}}, "warnings": ["Nothing tests how far the two crystals would react in time, or whether this interface could be grown. Other faces, endings or oxygen contents can give very different values."], "caution": "Some of these results are doubtful; see the notes after them.", "substrate": {"formula": "TiAl3", "space_group": "I4/mmm", "lattice_lengths_A": [3.816, 3.816, 8.548], "face": "(001)", "cells_in_the_ending": 1, "outer_planes_before_relaxing": "Al₂, TiAl at 2.1 Å", "on_the_relaxed_bare_face": "each element's outermost atom lies at a depth of 0.0 Å for Al and 2.0 Å for Ti", "bare_work_function_eV": 4.23}, "film": {"formula": "LaPd3", "space_group": "Pm-3m", "lattice_lengths_A": [4.184, 4.184, 4.184], "face": "(100)", "cells_in_the_ending": 1, "outer_planes_before_relaxing": "Pd₂, LaPd at 2.1 Å", "on_the_relaxed_bare_face": "each element's outermost atom lies at a depth of 0.0 Å for Pd and 1.8 Å for La", "note": "The lattice lengths are the unstrained crystal's, and the bare levels the strained film's.", "bare_work_function_eV": 4.79}, "fit": "4 cells of LaPd₃(100) on 5 of TiAl₃(001), with [001] along [120], in 72.8 Å² and 108 atoms; the film is strained by +2.0% and +2.0% in the plane and −1.8% along its normal", "values": {"work_of_separation_J_per_m2": 4.44, "shortest_distance_across_A": 2.46, "contact_potential_eV": 0.56}, "standard_errors": {}, "definitions": {"work_of_separation_J_per_m2": "The energy to part the interface into two relaxed slabs, with the film still strained.", "shortest_distance_across_A": "The shortest distance between an atom of the substrate and one of the film.", "contact_potential_eV": "The film's work function less the substrate's, on the bare faces that join."}, "search": ["the learned potential PET-MAD, with D3's dispersion, relaxed 32 placings of 4 pairs of endings, and has a work of separation of 4.62 J/m² for this one", "TiAl₃ ends, before relaxing and in one cell of its face, in Al₂, TiAl at 2.1 Å", "LaPd₃ ends, before relaxing and in one cell of its face, in Pd₂, LaPd at 2.1 Å"], "other_endings": ["in the same DFT with TiAl₃ ending in TiAl, Al₂ at 2.1 Å, which ranks 0.34 J/m² behind: contact potential +0.44 eV and work of separation 4.12 J/m², with a bare work function of 4.35 eV for TiAl₃ and Pd–Al nearest across (its joined cell's furthest atom, of Pd, moved 0.94 Å; less sure, for a rearranged bare slab)"], "bonding": "shortest distance across 2.46 Å (Pd–Al, the film's atom first); contacts within 1.17 times their covalent radii and 0.7 Å of both atoms' shortest: Pd–Al 44.0 per nm² at 2.46–2.65 Å", "structure": {"cell_A": [[3.816, 7.631, 0.0], [-7.631, 3.816, 0.0], [0.0, 0.0, 36.0]], "symbols": "Ti Al Al Al Ti Al Al Al Ti Al Al Al Ti Al Al Al Ti Al Al Al Ti Al Al Al Ti Al Al Al Ti Al Al Al Ti Al Al Al Ti Al Al Al Ti Al Al Al Ti Al Al Al Ti Al Al Al Ti Al Al Al Ti Al Al Al La Pd Pd Pd La Pd Pd Pd La Pd Pd Pd La Pd Pd Pd La Pd Pd Pd La Pd Pd Pd La Pd Pd Pd La Pd Pd Pd La Pd Pd Pd La Pd Pd Pd La Pd Pd Pd La Pd Pd Pd", "substrate_atoms": 60, "positions_from_the_learned_potential_A": [[-1.91, 5.72, 6.68], [-0.0, 7.63, 6.58], [-1.91, 7.63, 8.73], [-0.0, 5.72, 8.73], [-0.0, 7.63, 10.93], [-1.91, 5.72, 10.87], [-0.0, 5.72, 13.02], [-1.91, 7.63, 13.02], [-1.91, 5.72, 15.17], [-0.01, 7.63, 15.1], [-1.91, 7.63, 17.27], [0.04, 5.73, 17.19], [-1.91, 9.53, 6.68], [-3.82, 3.81, 6.58], [-5.73, 3.81, 8.73], [-3.82, 1.91, 8.73], [-3.82, 3.82, 10.93], [-1.91, 9.54, 10.87], [-0.0, 9.54, 13.02], [-5.72, 3.82, 13.02], [-1.9, 9.54, 15.17], [-3.82, 3.82, 15.08], [-5.74, 3.81, 17.18], [0.01, 9.53, 17.18], [-5.73, 5.72, 6.68], [-3.82, 7.63, 6.58], [1.9, 3.81, 8.73], [-3.82, 5.72, 8.73], [-3.82, 7.63, 10.93], [-5.72, 5.72, 10.87], [-3.81, 5.72, 13.02], [-5.72, 7.63, 13.02], [-5.72, 5.72, 15.17], [-3.81, 7.63, 15.1], [1.9, 3.86, 17.19], [-3.82, 5.74, 17.18], [1.91, 5.72, 6.68], [-3.82, 11.44, 6.58], [1.9, 7.63, 8.73], [-3.82, 9.54, 8.73], [3.82, 7.63, 10.93], [1.91, 5.72, 10.87], [-3.81, 9.54, 13.02], [1.9, 7.63, 13.02], [1.91, 5.72, 15.14], [-0.01, 0.01, 15.1], [1.92, 7.59, 17.19], [-3.86, 9.53, 17.19], [-1.91, 1.9, 6.68], [-0.0, 3.81, 6.58], [-1.91, 3.81, 8.73], [-0.0, 1.91, 8.73], [-0.0, 3.82, 10.93], [-1.91, 1.91, 10.87], [-0.0, 1.91, 13.02], [-1.91, 3.81, 13.02], [-1.91, 1.91, 15.17], [0.0, 3.81, 15.1], [-1.9, 3.82, 17.18], [-0.0, 1.91, 17.27], [-1.91, 7.62, 29.42], [0.95, 8.57, 29.04], [-0.96, 9.53, 27.27], [-0.01, 6.67, 27.27], [-1.92, 7.62, 25.18], [0.95, 8.57, 25.2], [-0.92, 9.57, 23.15], [0.05, 6.66, 23.15], [-1.91, 7.63, 21.19], [0.98, 8.6, 21.32], [-1.83, 9.62, 18.82], [0.09, 7.52, 18.94], [-3.82, 3.81, 29.42], [-0.95, 4.76, 29.04], [-2.86, 5.71, 27.27], [-1.91, 2.85, 27.27], [-3.83, 3.8, 25.18], [-0.96, 4.76, 25.2], [-2.91, 5.67, 23.15], [-1.96, 2.89, 23.16], [-3.83, 3.82, 20.75], [-0.99, 4.79, 21.32], [-1.99, 5.63, 18.83], [-2.0, 1.99, 18.83], [1.9, 5.71, 29.42], [-2.86, 10.48, 29.04], [2.86, 7.62, 27.27], [-3.82, 8.57, 27.27], [1.9, 5.71, 25.18], [-2.87, 10.48, 25.2], [2.85, 7.56, 23.15], [-3.88, 8.58, 23.15], [1.9, 5.71, 20.78], [-2.85, 10.45, 21.32], [3.71, 7.54, 18.94], [-3.91, 7.74, 18.94], [-0.0, 1.9, 29.42], [-4.77, 6.66, 29.04], [0.95, 3.8, 27.27], [-5.73, 4.76, 27.27], [-0.01, 1.89, 25.18], [-4.78, 6.66, 25.2], [0.95, 3.86, 23.15], [-5.69, 4.71, 23.15], [-0.01, 1.89, 21.2], [-4.8, 6.65, 21.32], [0.1, 3.91, 18.94], [-5.64, 5.64, 18.82]], "relaxed_positions_A": [[-1.91, 5.72, 6.68], [-0.0, 7.63, 6.58], [-1.91, 7.63, 8.73], [-0.0, 5.72, 8.73], [-0.0, 7.63, 10.93], [-1.91, 5.72, 10.87], [-0.01, 5.72, 13.04], [-1.91, 7.63, 13.04], [-1.91, 5.72, 15.19], [-0.01, 7.63, 15.17], [-1.91, 7.63, 17.29], [0.04, 5.73, 17.23], [-1.91, 9.53, 6.68], [-3.82, 3.81, 6.58], [-5.73, 3.81, 8.73], [-3.82, 1.91, 8.73], [-3.82, 3.82, 10.93], [-1.91, 9.54, 10.87], [-0.0, 9.54, 13.04], [-5.72, 3.82, 13.04], [-1.91, 9.54, 15.19], [-3.82, 3.81, 15.16], [-5.73, 3.81, 17.21], [0.0, 9.53, 17.21], [-5.73, 5.72, 6.68], [-3.82, 7.63, 6.58], [1.9, 3.81, 8.73], [-3.82, 5.72, 8.73], [-3.82, 7.63, 10.93], [-5.72, 5.72, 10.87], [-3.81, 5.72, 13.04], [-5.72, 7.63, 13.04], [-5.72, 5.72, 15.19], [-3.81, 7.63, 15.17], [1.89, 3.85, 17.23], [-3.82, 5.73, 17.21], [1.91, 5.72, 6.68], [-3.82, 11.44, 6.58], [1.9, 7.63, 8.73], [-3.82, 9.54, 8.73], [3.82, 7.63, 10.93], [1.91, 5.72, 10.87], [-3.81, 9.54, 13.04], [1.9, 7.64, 13.04], [1.91, 5.72, 15.15], [-0.0, 0.0, 15.17], [1.92, 7.59, 17.23], [-3.86, 9.53, 17.23], [-1.91, 1.9, 6.68], [-0.0, 3.81, 6.58], [-1.91, 3.81, 8.73], [-0.0, 1.91, 8.73], [-0.0, 3.82, 10.93], [-1.91, 1.91, 10.87], [-0.0, 1.91, 13.04], [-1.91, 3.81, 13.04], [-1.91, 1.91, 15.19], [0.0, 3.81, 15.17], [-1.9, 3.82, 17.21], [-0.0, 1.91, 17.29], [-1.91, 7.63, 29.47], [0.96, 8.58, 29.09], [-0.95, 9.53, 27.32], [-0.0, 6.67, 27.32], [-1.92, 7.63, 25.23], [0.95, 8.58, 25.24], [-0.93, 9.57, 23.21], [0.04, 6.66, 23.2], [-1.91, 7.63, 21.24], [0.96, 8.58, 21.36], [-1.84, 9.62, 18.87], [0.1, 7.54, 18.96], [-3.82, 3.81, 29.47], [-0.95, 4.77, 29.09], [-2.86, 5.72, 27.32], [-1.91, 2.86, 27.32], [-3.82, 3.81, 25.23], [-0.96, 4.76, 25.24], [-2.9, 5.68, 23.21], [-1.95, 2.88, 23.21], [-3.82, 3.81, 20.87], [-0.96, 4.77, 21.36], [-1.98, 5.64, 18.87], [-2.0, 1.98, 18.87], [1.91, 5.72, 29.47], [-2.86, 10.49, 29.09], [2.86, 7.63, 27.32], [-3.82, 8.58, 27.32], [1.9, 5.72, 25.23], [-2.86, 10.49, 25.24], [2.84, 7.58, 23.2], [-3.86, 8.59, 23.2], [1.9, 5.72, 20.85], [-2.87, 10.48, 21.36], [3.72, 7.53, 18.96], [-3.92, 7.72, 18.96], [-0.0, 1.91, 29.47], [-4.77, 6.67, 29.09], [0.96, 3.81, 27.32], [-5.73, 4.77, 27.32], [-0.01, 1.9, 25.23], [-4.77, 6.67, 25.24], [0.96, 3.85, 23.2], [-5.7, 4.74, 23.21], [-0.0, 1.9, 21.24], [-4.78, 6.67, 21.36], [0.09, 3.91, 18.96], [-5.64, 5.65, 18.87]], "largest_force_eV_per_A": 0.01}, "notes_on_the_results": {"warnings": ["Alone, the slab of LaPd₃ has rearranged, moving an atom of Pd by 1.6 Å. Its bare levels are that slab's, and the work is measured against it."]}, "run_times": ["structure search with the learned potential PET-MAD and D3 (108 atoms): 158 s on 16 vCPUs (Intel Xeon).", "r²SCAN+rVV10 relaxation of a slab in our DFT code, 5 runs (48 to 108 atoms): 20 to 225 s each on 16 vCPUs (AMD EPYC).", "r²SCAN+rVV10 single point of a slab in our DFT code, 5 runs (48 to 108 atoms): 42 to 225 s each on 16 vCPUs (AMD EPYC, Intel Xeon)."]}